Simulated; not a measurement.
{"formula": "NaBaAgH4", "space_group": "P3m1", "property": "Bader charges", "method": {"name": "r²SCAN, with Bader's analysis of the density", "program": "our DFT code", "known_error": "In our tests on over 100 crystals, our DFT code's and VASP's mean charges of an element differed by 0.01 e in the median, and by about 0.3 e at most, in perchlorates, where our DFT code's match a calculation with all the electrons."}, "notes": ["Sites are numbered by element in the order of the structure's list, and are given only where an element's atoms differ by 0.05 e or more.", "A Bader charge is not an oxidation state: in a salt it's usually smaller, and in an alloy it also counts how the atoms share the space.", "Our own script averages the atoms' charges, and gives any maximum of the density on a bond between two like atoms of a non-metal or metalloid to those atoms.", "The remaining notes are on the crystal's structure and ground state.", "The gap in r²SCAN is typically 20 to 30% too narrow, by our tests."], "structure": {"cell": {"a": 5.72, "c": 7.674}, "sites": [["Na", "1a", 0, 0, 0], ["Na", "1b", "1/3", "2/3", 0.1896], ["Ba", "1a", 0, 0, 0.4818], ["Ba", "1c", "2/3", "1/3", 0.8479], ["Ag", "1b", "1/3", "2/3", 0.7128], ["Ag", "1c", "2/3", "1/3", 0.2794], ["H", "1b", "1/3", "2/3", 0.4818], ["H", "1c", "2/3", "1/3", 0.5099], ["H", "3d", 0.1619, 0.8381, 0.7973], ["H", "3d", 0.8318, 0.1682, 0.1794]], "relaxed_in": "r²SCAN", "starting_structure": "a calculated one, made by putting other elements into a structure from the Materials Project or the Crystallography Open Database and relaxing it with the learned potential PET-OMat"}, "values": {"mean_charges_e": {"Na": 0.83, "Ba": 1.45, "Ag": -0.06, "H": -0.56}, "charges_of_unlike_sites_e": {"Na1": 0.8, "Na2": 0.86, "Ba1": 1.49, "Ba2": 1.41, "H1": -0.51, "H2": -0.51, "H3": -0.56, "H4": -0.58}, "mean_basin_volumes_Å3": {"Na": 10.0, "Ba": 28.0, "Ag": 24.7, "H": 11.5}}, "ground_state": {"method": "r²SCAN", "program": "our DFT code", "energy_above_hull_meV_per_atom": 36, "magnetic_order": "none"}, "run_times": {"this_property": ["Our DFT code, r²SCAN single point with Bader charges (14 atoms, 240 k-points): 23 s on 4 vCPUs (Intel Xeon)."]}}